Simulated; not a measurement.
{"formula": "GeVF5", "space_group": "C2/c", "property": "Bader charges", "method": {"name": "r²SCAN+U (U = 1 eV on V), with Bader's analysis of the density", "program": "our DFT code", "known_error": "In our tests on over 100 crystals, our DFT code's and VASP's mean charges of an element differed by 0.01 e in the median, and by about 0.3 e at most, in perchlorates, where our DFT code's match a calculation with all the electrons."}, "notes": ["A Bader charge is not an oxidation state: in a salt it's usually smaller, and in an alloy it also counts how the atoms share the space.", "Our own script averages the atoms' charges, and gives any maximum of the density on a bond between two like atoms of a non-metal or metalloid to those atoms.", "The remaining notes are on the crystal's structure and ground state.", "In our tests on five chlorides and bromides, the gap in r²SCAN with a U was up to 1.5 eV too narrow. We have tested no fluoride, whose gap may be several eV too narrow.", "r²SCAN+U can choose the wrong magnetic order, or give one to a crystal that really has none."], "caution": "The crystal's structure or ground state is in some doubt; see the notes after the results.", "structure": {"cell": {"a": 7.805, "b": 7.132, "c": 7.359, "beta": 105.58}, "sites": [["Ge", "4e", 0, 0.4525, 0.25], ["V", "4a", 0, 0, 0], ["F", "4e", 0, 0.9135, 0.25], ["F", "8f", 0.0716, 0.2586, 0.1087], ["F", "8f", 0.2417, 0.0687, 0.5486]], "relaxed_in": "r²SCAN+U (U = 1 eV on V)", "starting_structure": "a calculated one from the Alexandria database"}, "values": {"mean_charges_e": {"Ge": 1.58, "V": 2.14, "F": -0.74}, "mean_basin_volumes_Å3": {"Ge": 17.9, "V": 7.9, "F": 14.6}}, "ground_state": {"method": "r²SCAN+U", "program": "our DFT code", "energy_above_hull_meV_per_atom": 35, "magnetic_order": "ferromagnetic", "kind_of_order_is_decided_in_this_method": false}, "notes_on_the_results": {"notes": ["The remaining notes are on the crystal's structure and ground state.", "The magnetic order is undecided, since the lowest states are too close to rank with confidence.", "The gap depends on the order: in r²SCAN+U and on the same k-points, another state, with opposed spins and no net moment, has a gap that is 0.10 eV wider."]}, "run_times": {"this_property": ["Our DFT code, r²SCAN+U single point with Bader charges (14 atoms, 240 k-points, spin-polarised): 26 s on 16 vCPUs (AMD EPYC)."]}}